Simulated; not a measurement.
{"formula": "RbCuHg2I6", "space_group": "P1", "property": "Bader charges", "method": {"name": "r²SCAN+rVV10, with Bader's analysis of the density", "program": "our DFT code", "known_error": "In our tests on over 100 crystals, our DFT code's and VASP's mean charges of an element differed by 0.01 e in the median, and by about 0.3 e at most, in perchlorates, where our DFT code's match a calculation with all the electrons."}, "notes": ["Sites are numbered by element in the order of the structure's list, and are given only where an element's atoms differ by 0.05 e or more.", "A Bader charge is not an oxidation state: in a salt it's usually smaller, and in an alloy it also counts how the atoms share the space.", "Our own script averages the atoms' charges, and gives any maximum of the density on a bond between two like atoms of a non-metal or metalloid to those atoms.", "The values leave out spin–orbit coupling.", "The remaining notes are on the crystal's structure and ground state.", "r²SCAN binds monovalent Cu in halides too weakly against divalent Cu and the metal, by 0.3 to 0.5 eV for each Cu atom in our tests against measurement. So it makes the real CuCl, CuBr and CuI unstable, and halides with less Cu too stable.", "r²SCAN+rVV10 puts Cu's and Ag's filled d levels too high, so such a compound's gap is typically 1 to 2 eV too narrow, and can close."], "caution": "The crystal's structure or ground state is in some doubt; see the notes after the results.", "structure": {"cell": {"a": 8.169, "b": 8.135, "c": 7.574, "alpha": 80.35, "beta": 70.88, "gamma": 59.63}, "sites": [["Rb", "1a", 0, 0, 0], ["Cu", "1a", 0.4423, 0.3259, 0.7268], ["Hg", "1a", 0.2328, 0.2474, 0.4082], ["Hg", "1a", 0.7289, 0.7062, 0.6832], ["I", "1a", 0.0644, 0.4083, 0.8245], ["I", "1a", 0.1308, 0.974, 0.45], ["I", "1a", 0.459, 0.569, 0.8793], ["I", "1a", 0.5428, 0.3069, 0.3687], ["I", "1a", 0.5811, 0.0124, 0.9123], ["I", "1a", 0.899, 0.6186, 0.3097]], "relaxed_in": "r²SCAN+rVV10", "starting_structure": "a calculated one from the Alexandria database"}, "values": {"mean_charges_e": {"Rb": 0.84, "Cu": 0.39, "Hg": 0.44, "I": -0.35}, "charges_of_unlike_sites_e": {"I1": -0.45, "I2": -0.34, "I3": -0.41, "I4": -0.28, "I5": -0.36, "I6": -0.28}, "mean_basin_volumes_Å3": {"Rb": 30.9, "Cu": 16.6, "Hg": 28.8, "I": 50.3}}, "ground_state": {"method": "r²SCAN+rVV10", "program": "our DFT code", "energy_above_hull_meV_per_atom": 43, "magnetic_order": "none"}, "notes_on_the_results": {"notes": ["The remaining notes are on the crystal's structure and ground state.", "The crystal's relaxation moved far from the starting structure."]}, "run_times": {"this_property": ["Our DFT code, r²SCAN+rVV10 single point with Bader charges (10 atoms, 120 k-points): 39 s on 16 vCPUs (Intel Xeon)."]}}